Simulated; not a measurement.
{"formula": "Ba6ZnIn3", "space_group": "P2_1/m", "property": "relaxed structure and formation energy", "method": {"name": "r²SCAN", "program": "dft", "known_error": "On alloys and other crystals with few anions or none in our tests, it missed measured formation enthalpies by 0.05 eV per atom and volumes by 1.5% on average. Its competing phases and elements may have used any of our builds. Put on one zero, their energies agreed within 0.13 meV per atom in nine of ten, but about one magnetic run in fifty ended in another state."}, "notes": ["A learned potential took the relaxation's first steps, and DFT finished it. No distortion of lower symmetry was looked for, except any that an order of spins or orbitals brings, so the crystal may be unstable against one.", "The hull is built from a list of measured and predicted phases of these elements, in the same method. Most of those were relaxed by a learned potential and then loosely by DFT, which in a few left the potential's cell as it was.", "The states at the Fermi level are averaged over about 0.1 eV.", "A label such as Ba1 counts that element's sites, in the structure's order.", "The formation energy is relative to bcc Ba, hcp Zn and tetragonal In.", "Our list of phases has no other structure of this formula, so none was compared."], "caution": "Some of these results are doubtful; see the notes after them.", "structure": {"cell": {"a": 10.496, "b": 5.946, "c": 13.973, "beta": 112.89}, "sites": [["Ba", "2e", 0.0246, 0.25, 0.4214], ["Ba", "2e", 0.2549, 0.25, 0.9929], ["Ba", "2e", 0.3656, 0.25, 0.3606], ["Ba", "2e", 0.3777, 0.25, 0.6475], ["Ba", "2e", 0.6576, 0.25, 0.1739], ["Ba", "2e", 0.8317, 0.25, 0.8465], ["Zn", "2e", 0.5406, 0.25, 0.9096], ["In", "2e", 0.061, 0.25, 0.7161], ["In", "2e", 0.7398, 0.25, 0.5315], ["In", "2e", 0.9812, 0.25, 0.1454]], "relaxed_in": "r²SCAN", "before_relaxation": {"source": "a calculated one from the Alexandria database", "space_group": "P2_1/m", "cell": {"a": 10.478, "b": 6.027, "c": 13.947, "beta": 111.87}, "sites": [["Ba", "2e", 0.0221, 0.25, 0.4181], ["Ba", "2e", 0.2514, 0.25, 0.9943], ["Ba", "2e", 0.3676, 0.25, 0.3573], ["Ba", "2e", 0.3809, 0.25, 0.6444], ["Ba", "2e", 0.6569, 0.25, 0.1731], ["Ba", "2e", 0.8326, 0.25, 0.843], ["Zn", "2e", 0.54, 0.25, 0.9069], ["In", "2e", 0.0724, 0.25, 0.7171], ["In", "2e", 0.7379, 0.25, 0.5328], ["In", "2e", 0.9803, 0.25, 0.1398]]}}, "values": {"formation_energy_eV_per_atom": -0.376, "energy_above_hull_meV_per_atom": 47, "cohesive_energy_eV_per_atom": 2.47, "band_gap_eV": 0.0, "states_at_fermi_level_per_eV_per_atom": 0.57, "unenhanced_sommerfeld_coefficient_mJ_per_K2_per_mol_of_atoms": 1.33, "density_g_per_cm3": 5.1, "volume_Å3_per_atom": 40.17, "magnetic_order": "ferromagnetic", "kind_of_order_is_decided_in_this_method": false, "net_moment_μB_per_formula_unit": 0.56, "dimensions_of_bonding": 3, "is_polar": false, "nearest_neighbours_Å": {"In–In": 3.36, "Ba–Zn": 3.39, "Ba–In": 3.46}, "neighbours": {"Ba1": "7 In at 3.46 to 3.98 Å and 5 Ba at 3.82 to 4.05 Å [anticuboctahedron]", "Ba2": "4 In (1 at 3.60, 2 at 3.87 and 1 at 4.19 Å), 3 Zn at 3.61 Å and 6 Ba (1 at 3.99, 2 at 4.04 and 3 at 4.10 Å)", "Ba3": "4 In (2 at 3.69, 1 at 3.72 and 1 at 3.99 Å) and 10 Ba (6 at 3.96 to 4.10 and 4 at 4.73 to 4.84 Å)", "Ba4": "1 Zn at 3.39 Å, 3 In (2 at 3.77 and 1 at 3.80 Å) and 6 Ba at 3.82 to 4.04 Å", "Ba5": "3 Zn (1 at 3.41 and 2 at 3.55 Å), 3 In (1 at 3.57 and 2 at 4.05 Å) and 7 Ba (6 at 3.99 to 4.10 and 1 at 4.73 Å) [1 more In at 4.73 Å]", "Ba6": "1 Zn at 3.49 Å, 5 In (3 at 3.54, 1 at 3.85 and 1 at 4.12 Å) and 5 Ba (2 at 4.04 and 3 at 4.10 Å)", "Zn": "8 Ba at 3.39 to 3.61 Å [cube]", "In1": "3 In (1 at 3.36 and 2 at 3.67 Å) and 8 Ba at 3.46 to 4.05 Å", "In2": "1 In at 3.36 Å and 9 Ba at 3.69 to 4.12 Å", "In3": "9 Ba at 3.54 to 4.19 Å and 2 In at 3.67 Å"}, "lowest_mixture_of_other_formulas": [{"formula": "Ba28In11", "space_group": "Imm2", "share_of_atoms": 0.642, "formation_energy_eV_per_atom": -0.395, "structure_is_by_analogy": true}, {"formula": "BaIn", "space_group": "Cmcm", "share_of_atoms": 0.238, "formation_energy_eV_per_atom": -0.579, "structure_is_from": "the Materials Project"}, {"formula": "BaZn5", "space_group": "Cmcm", "share_of_atoms": 0.12, "formation_energy_eV_per_atom": -0.26, "structure_is_from": "the Materials Project"}], "energy_above_that_mixture_meV_per_atom": 47}, "notes_on_the_results": {"notes": ["The magnetic order is undecided, since the lowest states are too close to rank with confidence. DFT often gives a metal weak moments that the real one lacks, so this one's may not be real."]}, "run_times": {"relaxation_and_ground_state": ["The learned potential PET-MAD, first guess at the structure, which DFT may not use (20 atoms): 14 s on 4 vCPUs (Intel Xeon).", "r²SCAN single point (20 atoms, 12 k-points, spin-polarised): 2.1 min on 4 vCPUs (Intel Xeon).", "r²SCAN single point, 9 runs (20 atoms, 60 k-points, light settings): from 10 s to 4.0 min (spin-polarised) on 16 vCPUs, summing to 12 min.", "r²SCAN relaxation, 5 runs (20 atoms): from 19 s (120 k-points, 3 steps) to 3.9 min (120 k-points, spin-polarised, 2 steps) on 16 vCPUs, summing to 6.9 min.", "r²SCAN single point with band energies (20 atoms, 120 k-points, bands at 120 k-points, spin-polarised): 4.6 min on 16 vCPUs (Intel Xeon).", "Together these used 6.5 vCPU-hours."]}}